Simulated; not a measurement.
{"material": "amorphous Hf₀.₅La₀.₅O₁.₅N₀.₁₇ on 4H-SiC", "family": "amorphous insulators on GaN and silicon carbide", "design": {"channel": "4H-SiC", "host": "La", "guest": "Hf", "share": 0.5, "nitrogen": 0.1}, "what": "one cell of amorphous Hf₀.₅La₀.₅O₁.₅N₀.₁₇", "formula": "Hf18La18N6O54", "method": "Quenched from the melt with the learned potential PET-MAD, which also gave the vibrations, and relaxed with its cell in r²SCAN (our DFT code). The gap with vibrations is from one snapshot, so its difference from the gap at rest is noisy. A gap is at Γ. It passes over one filled level for every 20 anions, and up to as many empty ones that are spread over fewer than ten atoms. The optical permittivity is from r²SCAN in VASP.", "check_against_measurements": {"summary": "Barriers for holes were compared with 18 photoemission values from three groups, mostly of simple oxides on GaN. A change of insulator within one group's values was 0.63 eV off, against 1.03 eV for predicting no change, but among the metal oxides alone it was hardly better than predicting no change. Barriers for electrons failed the same check (1.6 eV off, no better than no change), and oxynitrides, the interface's own dipole and the other properties are unchecked.", "properties": {"barrier for holes": {"bar": "missed, with an error in a change of 0.63 eV, where 0.5 was allowed and predicting no change gives 1.03", "least_change_taken_as_resolved": "0.65 eV"}}, "failed": {"barrier for electrons": "an error in a change of 1.63 eV, against a bar of 0.50 and 1.60 for predicting no change"}}, "known_limit": "Against 12 measured cases on GaN and SiC, ten of this method's conduction edges were within about 0.8 eV, as often high as low. MgO's was about 3 eV too low, and that of an oxide of Al and Ti 1.5 eV too high. So a change in the barrier for electrons between insulators was no better than predicting none.", "caveats": ["By our own rule, a cell is partly crystallised if its cations' strongest Bragg peak is over half a perfect crystal's. Glassy ones have 0.15 to 0.4 of it, and some lie between.", "The hybrid's gaps of these glasses can miss those of real films by about 2 eV either way. Silica's is 9.9 eV against a measured 8.9 (Afanas'ev and Stesmans, 2000), and MgO's barriers on GaN are 2.3 eV for holes and 0.1 for electrons, against a measured 1.2 and 2.8 (Supardan and colleagues, 2019)."], "quench_ps": 13.8, "partly_crystallised": false, "density_g_cm3": 7.272, "optical_permittivity_zz": 4.261, "gap_ev": {"r2scan": 3.481, "hse06": 4.311, "dielectric_dependent_pbe0": 4.93, "dielectric_dependent_pbe0_with_vibrations": 4.872}, "cations": {"Hf": {"anions_around": 5.722, "median_bond_angstrom": 2.088}, "La": {"anions_around": 6.556, "median_bond_angstrom": 2.482}}, "largest_force_left_ev_angstrom": 0.053, "structure_from_learned_potential": {"lattice_angstrom": [[11.449, 0.0, 0.0], [0.0, 11.449, 0.0], [0.0, 0.0, 11.449]], "sites_fractional": [["O", 0.2272, 0.6617, 0.1603], ["La", 0.096, 0.0994, 0.2547], ["La", 0.8483, 0.0644, 0.0158], ["O", 0.9832, 0.7167, 0.4284], ["Hf", 0.1798, 0.3434, 0.036], ["La", 0.2246, 0.0265, 0.9001], ["N", 0.4551, 0.9887, 0.4734], ["N", 0.3267, 0.3531, 0.1361], ["O", 0.3397, 0.4304, 0.922], ["O", 0.8958, 0.0437, 0.2081], ["Hf", 0.6137, 0.6876, 0.0762], ["O", 0.9715, 0.021, 0.4403], ["La", 0.2675, 0.8751, 0.4308], ["O", 0.5599, 0.03, 0.2658], ["La", 0.6234, 0.8828, 0.8061], ["Hf", 0.2884, 0.7651, 0.773], ["Hf", 0.4724, 0.1484, 0.3896], ["O", 0.558, 0.3294, 0.0356], ["Hf", 0.5141, 0.9714, 0.0997], ["N", 0.2044, 0.6028, 0.8193], ["La", 0.6016, 0.2735, 0.6489], ["Hf", 0.9746, 0.8909, 0.8172], ["O", 0.8213, 0.2785, 0.0807], ["O", 0.5531, 0.7834, 0.2194], ["O", 0.1798, 0.0116, 0.0937], ["O", 0.9687, 0.661, 0.1784], ["O", 0.2761, 0.7651, 0.6008], ["N", 0.1647, 0.1869, 0.6987], ["La", 0.3729, 0.5975, 0.5398], ["O", 0.9873, 0.5127, 0.6786], ["Hf", 0.4188, 0.2563, 0.9606], ["O", 0.6698, 0.4185, 0.7755], ["N", 0.9981, 0.0639, 0.8699], ["O", 0.0658, 0.3631, 0.864], ["O", 0.9532, 0.7046, 0.83], ["O", 0.2109, 0.0222, 0.5386], ["O", 0.6602, 0.1752, 0.4542], ["O", 0.067, 0.4819, 0.3316], ["La", 0.8839, 0.6895, 0.6127], ["La", 0.3751, 0.067, 0.6511], ["Hf", 0.9, 0.7209, 0.014], ["Hf", 0.3894, 0.6879, 0.2515], ["O", 0.1039, 0.8501, 0.2715], ["O", 0.4422, 0.6531, 0.7465], ["O", 0.6362, 0.0611, 0.706], ["La", 0.9343, 0.4396, 0.173], ["O", 0.3113, 0.1636, 0.3239], ["Hf", 0.5621, 0.8836, 0.3773], ["La", 0.7246, 0.1974, 0.2498], ["O", 0.6439, 0.6165, 0.9158], ["O", 0.8165, 0.3684, 0.329], ["O", 0.7266, 0.8784, 0.4301], ["O", 0.4177, 0.0839, 0.0089], ["O", 0.4428, 0.2463, 0.7875], ["O", 0.8214, 0.8747, 0.9183], ["La", 0.888, 0.8552, 0.3001], ["Hf", 0.1889, 0.8374, 0.1138], ["O", 0.4337, 0.2356, 0.5374], ["O", 0.5514, 0.838, 0.9927], ["O", 0.3965, 0.9139, 0.7848], ["Hf", 0.0387, 0.5444, 0.8428], ["O", 0.3443, 0.8627, 0.2117], ["O", 0.5482, 0.3076, 0.2885], ["O", 0.0337, 0.8326, 0.0166], ["O", 0.1463, 0.8745, 0.7815], ["O", 0.6546, 0.0558, 0.0563], ["Hf", 0.2798, 0.591, 0.988], ["La", 0.7258, 0.4217, 0.964], ["O", 0.6544, 0.5252, 0.1597], ["O", 0.0737, 0.2807, 0.1564], ["O", 0.8984, 0.5427, 0.9791], ["O", 0.8873, 0.8944, 0.6697], ["O", 0.1261, 0.511, 0.0264], ["La", 0.9515, 0.3992, 0.5046], ["O", 0.4609, 0.7448, 0.4155], ["Hf", 0.4837, 0.4253, 0.1695], ["O", 0.2516, 0.4371, 0.5431], ["La", 0.2529, 0.3581, 0.3553], ["O", 0.2433, 0.2221, 0.931], ["O", 0.5548, 0.4925, 0.5824], ["O", 0.2539, 0.6661, 0.3766], ["O", 0.2822, 0.7761, 0.9669], ["La", 0.7894, 0.0433, 0.561], ["Hf", 0.5991, 0.5807, 0.7375], ["La", 0.2638, 0.3696, 0.7328], ["Hf", 0.0136, 0.2142, 0.7788], ["O", 0.7681, 0.7585, 0.1208], ["Hf", 0.0733, 0.1271, 0.5417], ["O", 0.4406, 0.5221, 0.3198], ["O", 0.8011, 0.5356, 0.5082], ["O", 0.6882, 0.7173, 0.688], ["O", 0.442, 0.6032, 0.0939], ["Hf", 0.0914, 0.6534, 0.3079], ["O", 0.0892, 0.2465, 0.4197], ["La", 0.6565, 0.4924, 0.3896], ["N", 0.9229, 0.2085, 0.6241]]}, "structure_after_r2scan": {"lattice_angstrom": [[11.595, 0.024, -0.261], [0.024, 11.218, 0.079], [-0.261, 0.079, 11.701]], "sites_fractional": [["O", 0.2251, 0.6575, 0.1593], ["La", 0.1233, 0.097, 0.258], ["La", 0.8774, 0.0683, 0.0285], ["O", 0.9866, 0.7065, 0.431], ["Hf", 0.1842, 0.3384, 0.0376], ["La", 0.2283, 0.0164, 0.8963], ["N", 0.465, 0.9924, 0.4688], ["N", 0.311, 0.3808, 0.1503], ["O", 0.3413, 0.429, 0.9274], ["O", 0.9093, 0.0492, 0.2225], ["Hf", 0.6099, 0.6918, 0.0763], ["O", 0.9621, 0.0034, 0.4625], ["La", 0.2765, 0.8715, 0.4264], ["O", 0.5635, 0.038, 0.2644], ["La", 0.6528, 0.8852, 0.806], ["Hf", 0.2787, 0.7605, 0.7643], ["Hf", 0.4787, 0.1569, 0.385], ["O", 0.5474, 0.3274, 0.0384], ["Hf", 0.5385, 0.9767, 0.0949], ["N", 0.1957, 0.5994, 0.8242], ["La", 0.597, 0.2777, 0.6494], ["Hf", 0.9689, 0.8881, 0.823], ["O", 0.8228, 0.2751, 0.0841], ["O", 0.5467, 0.7987, 0.2075], ["O", 0.1779, 0.0117, 0.0898], ["O", 0.9732, 0.6586, 0.1789], ["O", 0.274, 0.7606, 0.5966], ["N", 0.1655, 0.1728, 0.6974], ["La", 0.385, 0.5975, 0.5354], ["O", 0.9838, 0.5171, 0.6805], ["Hf", 0.4224, 0.2531, 0.9427], ["O", 0.6576, 0.4127, 0.7912], ["N", 0.9989, 0.064, 0.8687], ["O", 0.0697, 0.3587, 0.855], ["O", 0.9415, 0.7009, 0.8371], ["O", 0.2141, 0.0373, 0.5041], ["O", 0.6594, 0.1978, 0.4607], ["O", 0.0722, 0.4783, 0.3322], ["La", 0.8735, 0.6881, 0.6143], ["La", 0.3676, 0.0739, 0.6389], ["Hf", 0.8959, 0.717, 0.0213], ["Hf", 0.3881, 0.6871, 0.2482], ["O", 0.1045, 0.8509, 0.2734], ["O", 0.4302, 0.6393, 0.7442], ["O", 0.6418, 0.068, 0.7062], ["La", 0.9439, 0.4309, 0.1727], ["O", 0.3168, 0.1708, 0.315], ["Hf", 0.5636, 0.8876, 0.3717], ["La", 0.7308, 0.192, 0.246], ["O", 0.6369, 0.6202, 0.92], ["O", 0.8243, 0.3663, 0.3244], ["O", 0.727, 0.8834, 0.4281], ["O", 0.4345, 0.0815, 0.0001], ["O", 0.4347, 0.2466, 0.7756], ["O", 0.8225, 0.8804, 0.9268], ["La", 0.8942, 0.8637, 0.316], ["Hf", 0.1831, 0.8351, 0.1141], ["O", 0.4312, 0.245, 0.5233], ["O", 0.5641, 0.8471, 0.9839], ["O", 0.3693, 0.9189, 0.7777], ["Hf", 0.0319, 0.5428, 0.847], ["O", 0.3311, 0.8597, 0.2234], ["O", 0.5501, 0.3032, 0.279], ["O", 0.0285, 0.8329, 0.016], ["O", 0.1318, 0.8637, 0.7747], ["O", 0.6803, 0.0596, 0.0716], ["Hf", 0.2735, 0.5904, 0.9931], ["La", 0.7155, 0.422, 0.9778], ["O", 0.6469, 0.5245, 0.1581], ["O", 0.0769, 0.2688, 0.1459], ["O", 0.892, 0.5366, 0.9857], ["O", 0.8582, 0.8933, 0.6885], ["O", 0.12, 0.5063, 0.0202], ["La", 0.9573, 0.4056, 0.4997], ["O", 0.4649, 0.7462, 0.4077], ["Hf", 0.4779, 0.4267, 0.1661], ["O", 0.253, 0.4448, 0.5504], ["La", 0.255, 0.3639, 0.3631], ["O", 0.2519, 0.2177, 0.9362], ["O", 0.5597, 0.4917, 0.5896], ["O", 0.2588, 0.6572, 0.3718], ["O", 0.2721, 0.7803, 0.9694], ["La", 0.7845, 0.0496, 0.5629], ["Hf", 0.5913, 0.5775, 0.747], ["La", 0.2541, 0.3852, 0.7374], ["Hf", 0.0182, 0.2104, 0.7705], ["O", 0.7666, 0.754, 0.1216], ["Hf", 0.0691, 0.1228, 0.538], ["O", 0.4508, 0.5209, 0.3192], ["O", 0.7994, 0.5331, 0.5056], ["O", 0.6837, 0.7097, 0.6927], ["O", 0.4381, 0.6091, 0.0933], ["Hf", 0.0917, 0.6541, 0.3118], ["O", 0.0871, 0.2433, 0.4168], ["La", 0.6567, 0.4689, 0.3899], ["N", 0.9271, 0.2114, 0.6163]]}, "run_times": ["r²SCAN and HSE06 on the channel's crystal in our DFT code (8 atoms): 8 s on 16 vCPUs (Intel Xeon).", "melt, quench and vibrations of the glass with PET-MAD, 6 runs (96 atoms): 1,494 to 1,946 s each on 4 vCPUs (AMD EPYC).", "r²SCAN relaxation of the glass in our DFT code, 6 runs (96 atoms): 214 to 1,687 s each on 16 vCPUs (Intel Xeon).", "levels of the glass in our DFT code, once with HSE06 and twice with dielectric-dependent PBE0, 6 runs (96 atoms): 735 to 1,010 s each on 16 vCPUs (Intel Xeon).", "melt and quench of the insulator on the channel with PET-MAD, 10 runs (270 atoms): 525 to 1,299 s each on 16 vCPUs (AMD EPYC, Intel Xeon).", "r²SCAN relaxation of the stack in our DFT code, 10 runs (366 atoms): 244 to 863 s each on 16 vCPUs (Intel Xeon)."]}